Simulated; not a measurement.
{"material": "amorphous SiO₂/largely crystalline HfO₂ with an oxide layer of 75% Ga and 25% C", "family": "dipole layers between amorphous silica and largely crystalline hafnia", "design": {"dopant": "C", "codopant": "Ga", "share": 75}, "added_cations_1e14_per_cm2": {"C": 1.81, "Ga": 5.44}, "method": "Learned potentials made this structure. NEP89 quenched the two films, and PET-MAD relaxed them, and then, with every mass set to 25 u, melted the middle of the stack at 5000 K, held it at 3200 K for 4.5 ps, cooled it to 1400 K in 9 ps and then to 100 K, and relaxed it. r²SCAN at 500 eV (PAW, Γ point, dipole correction) then relaxed it for up to 12 steps, towards 0.12 eV/Å. Atoms tagged 0 stayed where the potentials put them, and those tagged 2 moved as one body. The undoped stacks' and crystalline oxides' values were calculated beforehand in the DFT code, with the same PAW files. A threshold shift is the vacuum step of a blank, which is the same stack with a layer of HfO₂, less this stack's. In trials with C alone, no chain of bonds joined the silica to the hafnia in 12 of 16 cells. The shift of such a cell is that of two separate faces with the oxide between them, and not of a bonded gate stack. About half of the carbon was free CO₂.", "check_against_measurements": "This method missed its check: for six elements, differences between mean shifts were 0.32 V off, where 0.25 was allowed and predicting no change gives 0.44. That supports a large change's direction, and not its size. The other quantities are unchecked. No measured shift was compared for C. No measured shift was compared for Ga.", "limits": "There is no silicon channel, gate metal or fixed charge, and the layer was put at the interface by hand. The potentials have no explicit long-range electrostatics. PET-MAD's energies favour large dipoles more than r²SCAN's do, so it probably exaggerates differences between layers. The slab's free faces can set its gap. The melt's height is fixed by an assumed volume for each oxide, which the added thickness mostly repeats.", "note": "This is one small glass. Its step scatters from glass to glass by 0.6 to 1.2 V, depending on the layer, so only the mean of many is a prediction. A state's shares are as the DFT code divides it among the atoms, and another division would give other shares.", "zero_of_the_shifts": "The blank only adds HfO₂ to HfO₂, which should shift nothing, yet its vacuum step lies 0.26 ± 0.05 V from that of the stack with no layer, for an unknown cause. So the zero of these shifts is unsure by about that much, and those from the blank were mostly more negative than the measured ones.", "threshold_shift_of_all_cells_V": {"mean": 0.051, "standard_error": 0.082, "cells": 126, "mean_from_the_stack_with_no_layer": 0.314}, "r2SCAN": {"vacuum_step_hafnia_less_silica_eV": -1.738, "slab_gap_eV": 4.07, "highest_filled_state_shares": {"O": 0.94, "Si": 0.01, "Hf": 0.02, "Ga": 0.03, "C": 0.0}, "lowest_empty_state_shares": {"O": 0.39, "Si": 0.0, "Hf": 0.57, "Ga": 0.03, "C": 0.0}, "threshold_shift_V": 0.964, "largest_force_left_eV_per_angstrom": 0.262, "dopants": {"C": {"effective_coordination_number": 2.5, "oxygen_bond_angstrom": 1.223, "share_of_its_oxygens_on_Si": 0.0, "share_of_its_oxygens_on_Hf": 0.4}, "Ga": {"effective_coordination_number": 3.95, "oxygen_bond_angstrom": 1.861, "share_of_its_oxygens_on_Si": 0.26, "share_of_its_oxygens_on_Hf": 0.63}}, "Si_O_Si_bridges": 46, "oxygens_on_one_Si": 4, "O_O_bonds": 0}, "structure_from_the_learned_potentials": {"cell_angstrom": [10.5, 10.5, 29.0], "elements": "O O O O O O Si O O O O Si O Si O O O O O O Si Si O O O Si O O Si Si O O Si O O O Si Si O O O Si O Si O Si O O O O O Si Si Si O O Si Si O Si O Si O Si O O O Si O O O Si O O O Hf O O O Hf Hf Hf O O O Hf Hf O O O O O O O O O O O Hf O O Hf O Hf O Hf O O Hf Hf O O Hf O O Hf Hf Hf O O O O O Hf Hf Hf O O O O O O Hf O O O Hf Hf O O Hf Hf O O O Ga O Ga O O O Ga C O O O O O Ga O C O Ga O Ga", "tags": "100011010110110101000100011010111101001101001011100110001101101100100010121122221211212212122221111112212112212121122112222121111212211211122212111111111111111111111", "positions_angstrom": [[0.055, 5.464, 12.475], [0.661, 9.747, 8.139], [6.392, 0.08, 5.874], [7.056, 6.276, 7.763], [9.034, 1.042, 11.711], [6.543, 4.396, 9.533], [3.548, 4.322, 8.385], [0.601, 0.34, 13.071], [1.014, 5.761, 5.516], [2.252, 8.789, 10.321], [8.751, 7.386, 12.557], [2.032, 4.522, 5.815], [3.785, 6.935, 11.662], [6.406, 9.288, 9.893], [0.21, 8.219, 6.02], [8.562, 2.03, 9.396], [8.786, 9.761, 6.863], [3.523, 5.461, 9.521], [6.623, 9.384, 8.288], [3.448, 2.837, 9.033], [7.683, 5.137, 8.694], [3.623, 8.605, 11.192], [4.848, 4.446, 7.416], [6.923, 8.059, 5.938], [3.56, 4.6, 5.163], [10.307, 6.067, 9.482], [4.874, 4.413, 11.515], [0.083, 6.417, 7.927], [1.647, 10.043, 9.443], [8.781, 2.547, 7.888], [7.204, 8.038, 10.574], [2.39, 4.64, 11.834], [0.434, 9.513, 14.014], [3.674, 9.517, 12.515], [0.452, 0.403, 5.76], [0.508, 2.788, 11.877], [10.4, 6.648, 6.317], [6.131, 1.59, 6.441], [0.545, 4.698, 9.986], [1.745, 9.492, 14.999], [1.228, 3.154, 5.366], [0.824, 4.342, 11.565], [7.602, 1.926, 7.0], [0.953, 1.858, 6.327], [0.124, 7.226, 10.585], [5.069, 4.354, 5.809], [8.727, 5.82, 9.699], [4.857, 8.963, 10.225], [7.017, 2.758, 11.432], [2.431, 1.623, 6.936], [10.278, 2.245, 7.381], [0.146, 1.191, 11.77], [7.826, 1.513, 10.752], [3.51, 1.493, 8.128], [5.62, 2.829, 5.489], [5.017, 1.381, 7.594], [7.284, 7.148, 11.948], [6.432, 4.237, 11.144], [8.871, 6.285, 5.831], [3.629, 5.348, 11.123], [0.848, 0.553, 10.439], [7.275, 6.494, 6.172], [7.134, 5.52, 11.827], [10.282, 7.061, 12.188], [2.263, 4.556, 7.427], [8.531, 4.134, 7.756], [6.855, 0.24, 10.496], [10.399, 9.663, 6.693], [6.222, 5.468, 5.417], [3.064, 0.186, 8.938], [0.576, 8.168, 13.065], [7.186, 9.444, 6.753], [7.445, 1.537, 16.081], [4.086, 10.198, 23.825], [4.064, 6.629, 16.868], [9.431, 7.628, 19.555], [9.323, 2.552, 21.823], [7.583, 7.758, 23.779], [7.588, 10.201, 23.828], [5.834, 3.8, 23.407], [4.283, 10.471, 17.817], [7.585, 1.141, 22.302], [9.435, 5.795, 15.177], [7.668, 1.046, 20.113], [4.084, 2.506, 23.775], [5.802, 7.62, 19.683], [4.089, 6.386, 22.302], [9.336, 0.022, 22.014], [0.549, 6.615, 20.249], [4.083, 4.949, 23.833], [7.649, 6.873, 20.137], [2.329, 2.546, 21.822], [0.589, 4.945, 23.837], [9.331, 7.8, 21.822], [5.838, 0.023, 22.01], [9.404, 6.18, 18.126], [1.833, 4.098, 18.71], [6.719, 4.29, 16.614], [0.606, 5.073, 17.426], [5.841, 5.975, 18.556], [0.654, 1.422, 20.124], [5.838, 9.051, 23.4], [5.831, 2.549, 21.819], [5.649, 2.748, 15.973], [7.584, 4.95, 23.837], [9.514, 0.382, 19.497], [1.684, 5.91, 15.884], [0.579, 2.503, 23.778], [9.333, 3.8, 23.412], [3.816, 5.347, 18.487], [5.837, 5.27, 22.018], [4.097, 1.143, 20.145], [7.586, 6.389, 22.307], [3.941, 6.829, 20.112], [9.649, 9.58, 14.995], [2.339, 9.048, 23.4], [0.589, 6.383, 22.305], [5.912, 2.313, 19.692], [4.578, 5.066, 14.183], [2.345, 7.795, 21.815], [7.578, 2.507, 23.78], [4.093, 7.756, 23.773], [9.337, 5.273, 22.025], [1.972, 8.004, 19.766], [4.085, 1.137, 22.3], [2.453, 7.916, 16.56], [0.546, 8.252, 17.223], [2.882, 9.066, 18.336], [4.085, 9.571, 16.068], [0.594, 7.754, 23.772], [5.503, 1.69, 17.775], [2.337, 5.268, 22.015], [9.336, 9.052, 23.405], [4.267, 3.654, 19.572], [8.743, 9.209, 18.416], [0.587, 10.195, 23.831], [7.668, 4.945, 18.163], [2.463, 2.405, 19.657], [2.064, 6.558, 18.297], [2.334, 0.02, 22.011], [0.584, 1.135, 22.305], [2.335, 3.799, 23.408], [2.687, 1.4, 17.891], [5.838, 7.798, 21.815], [5.586, 9.311, 18.794], [9.903, 2.354, 16.526], [9.117, 2.291, 14.816], [4.754, 6.738, 13.54], [1.027, 3.212, 16.2], [9.956, 0.794, 17.518], [3.973, 1.808, 15.304], [9.807, 9.503, 16.816], [8.594, 6.553, 15.431], [3.444, 7.561, 14.509], [0.298, 9.224, 19.942], [7.759, 7.292, 15.741], [9.408, 3.801, 17.533], [6.176, 7.66, 13.0], [2.678, 2.48, 16.368], [6.948, 2.625, 14.26], [7.856, 2.126, 15.002], [7.226, 3.739, 19.567], [3.488, 9.432, 14.309], [3.838, 3.992, 16.757], [3.466, 5.436, 15.537]]}, "structure_after_r2SCAN": {"cell_angstrom": [10.5, 10.5, 29.0], "elements": "O O O O O O Si O O O O Si O Si O O O O O O Si Si O O O Si O O Si Si O O Si O O O Si Si O O O Si O Si O Si O O O O O Si Si Si O O Si Si O Si O Si O Si O O O Si O O O Si O O O Hf O O O Hf Hf Hf O O O Hf Hf O O O O O O O O O O O Hf O O Hf O Hf O Hf O O Hf Hf O O Hf O O Hf Hf Hf O O O O O Hf Hf Hf O O O O O O Hf O O O Hf Hf O O Hf Hf O O O Ga O Ga O O O Ga C O O O O O Ga O C O Ga O Ga", "tags": "100011010110110101000100011010111101001101001011100110001101101100100010121122221211212212122221111112212112212121122112222121111212211211122212111111111111111111111", "positions_angstrom": [[0.053, 5.402, 12.44], [0.661, 9.747, 8.139], [6.392, 0.08, 5.874], [7.056, 6.276, 7.763], [9.026, 1.011, 11.677], [6.557, 4.368, 9.509], [3.548, 4.322, 8.385], [0.6, 0.219, 12.951], [1.014, 5.761, 5.516], [2.253, 8.81, 10.349], [8.806, 7.372, 12.509], [2.032, 4.522, 5.815], [3.809, 6.91, 11.634], [6.397, 9.287, 9.894], [0.21, 8.219, 6.02], [8.55, 2.033, 9.394], [8.786, 9.761, 6.863], [3.497, 5.482, 9.497], [6.623, 9.384, 8.288], [3.448, 2.837, 9.033], [7.683, 5.137, 8.694], [3.635, 8.599, 11.202], [4.848, 4.446, 7.416], [6.923, 8.059, 5.938], [3.56, 4.6, 5.163], [10.313, 6.024, 9.468], [4.856, 4.336, 11.385], [0.083, 6.417, 7.927], [1.653, 10.038, 9.434], [8.781, 2.547, 7.888], [7.202, 8.05, 10.591], [2.389, 4.607, 11.795], [0.594, 9.414, 13.925], [3.749, 9.431, 12.56], [0.452, 0.403, 5.76], [0.518, 2.739, 11.874], [10.4, 6.648, 6.317], [6.131, 1.59, 6.441], [0.526, 4.633, 9.954], [1.855, 9.665, 14.932], [1.228, 3.154, 5.366], [0.827, 4.288, 11.531], [7.602, 1.926, 7.0], [0.953, 1.858, 6.327], [0.179, 7.173, 10.561], [5.069, 4.354, 5.809], [8.729, 5.818, 9.699], [4.849, 8.95, 10.202], [7.038, 2.765, 11.446], [2.431, 1.623, 6.936], [10.278, 2.245, 7.381], [0.134, 1.151, 11.722], [7.812, 1.508, 10.744], [3.51, 1.493, 8.128], [5.62, 2.829, 5.489], [5.017, 1.381, 7.594], [7.309, 7.143, 11.953], [6.43, 4.226, 11.116], [8.871, 6.285, 5.831], [3.632, 5.326, 11.097], [0.831, 0.572, 10.373], [7.275, 6.494, 6.172], [7.114, 5.518, 11.802], [10.336, 7.005, 12.16], [2.263, 4.556, 7.427], [8.531, 4.134, 7.756], [6.824, 0.249, 10.488], [10.399, 9.663, 6.693], [6.222, 5.468, 5.417], [3.064, 0.186, 8.938], [0.734, 8.043, 13.02], [7.186, 9.444, 6.753], [7.794, 0.859, 15.983], [4.386, 9.43, 23.632], [4.288, 5.919, 16.584], [9.703, 6.883, 19.356], [9.622, 1.783, 21.631], [7.882, 6.989, 23.587], [7.888, 9.432, 23.635], [6.133, 3.03, 23.215], [4.581, 9.765, 17.953], [7.884, 0.372, 22.11], [9.213, 5.585, 14.898], [7.954, 0.352, 19.935], [4.383, 1.737, 23.582], [6.098, 6.811, 19.5], [4.388, 5.617, 22.109], [9.635, -0.747, 21.821], [0.796, 5.82, 20.045], [4.382, 4.18, 23.64], [7.939, 6.093, 19.946], [2.628, 1.776, 21.63], [0.888, 4.176, 23.645], [9.63, 7.03, 21.629], [6.137, -0.746, 21.818], [9.665, 5.528, 17.852], [2.141, 3.393, 18.466], [6.898, 3.506, 16.312], [0.889, 4.394, 17.184], [6.113, 5.253, 18.252], [0.976, 0.677, 19.947], [6.137, 8.282, 23.207], [6.131, 1.78, 21.627], [5.898, 1.907, 15.811], [7.883, 4.181, 23.644], [9.819, -0.341, 19.339], [1.896, 5.156, 15.647], [0.878, 1.734, 23.585], [9.632, 3.031, 23.219], [4.088, 4.628, 18.209], [6.136, 4.501, 21.825], [4.398, 0.409, 19.937], [7.885, 5.62, 22.115], [4.234, 6.001, 19.905], [9.798, 9.271, 14.902], [2.639, 8.279, 23.208], [0.889, 5.614, 22.112], [6.26, 1.665, 19.501], [4.665, 4.986, 13.847], [2.644, 7.026, 21.623], [7.877, 1.738, 23.588], [4.392, 6.987, 23.58], [9.636, 4.504, 21.833], [2.244, 7.203, 19.611], [4.385, 0.368, 22.107], [2.826, 7.38, 16.411], [0.892, 7.661, 16.895], [3.197, 8.348, 18.332], [4.276, 9.054, 16.149], [0.893, 6.985, 23.579], [5.804, 0.956, 17.618], [2.636, 4.498, 21.822], [9.636, 8.283, 23.213], [4.571, 2.941, 19.321], [9.073, 8.507, 18.248], [0.886, 9.426, 23.638], [7.942, 4.244, 17.788], [2.742, 1.728, 19.444], [2.337, 5.852, 18.077], [2.633, -0.75, 21.819], [0.884, 0.366, 22.112], [2.634, 3.03, 23.215], [2.993, 0.736, 17.713], [6.138, 7.029, 21.623], [5.965, 8.535, 18.711], [10.137, 1.645, 16.284], [9.31, 1.675, 14.586], [4.723, 6.747, 13.498], [1.281, 2.467, 15.997], [10.245, 0.182, 17.418], [4.161, 0.94, 14.962], [10.126, 8.913, 16.648], [8.414, 6.307, 15.327], [3.394, 7.516, 14.451], [0.599, 8.446, 19.763], [7.618, 6.995, 15.82], [9.649, 3.162, 17.197], [6.223, 7.619, 13.047], [2.889, 1.66, 16.106], [7.099, 1.649, 14.072], [8.095, 1.364, 14.825], [7.553, 3.068, 19.244], [3.633, 9.558, 14.399], [4.104, 3.2, 16.356], [3.657, 4.728, 15.253]]}, "run_times": ["melt and quench of 2 cells with the learned potential PET-MAD, 64 runs (165 atoms): 2,053 to 5,381 s each on 4 vCPUs (AMD EPYC, Intel Xeon).", "r²SCAN relaxation, 126 runs (165 atoms): 139 to 1,157 s each on 16 vCPUs (AMD EPYC, Intel Xeon).", "HSE06 single point, 4 runs (165 atoms): 400 to 751 s each on 16 vCPUs (AMD EPYC, Intel Xeon)."]}